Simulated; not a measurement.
{"formula": "ZnIn2Te3Se", "space_group": "P1", "property": "self-trapping of a carrier as a small polaron", "of": {"carrier": "hole"}, "method": {"name": "r²SCAN+rVV10 supercell at one k-point, searched from several distortions in PBEsol, with the carrier's self-interaction avoided by taking its energy from an orbital of the distorted, neutral cell and its forces from a run with a twentieth of it", "program": "VASP 6.6.1, with our DFT code for the permittivities", "known_error": "In 34 cases in oxides and halides, of which only three were free holes, it agreed with measurement on whether a carrier traps itself."}, "notes": ["A starting distortion around a single atom was calculated for Te and Se, and for no other element.", "Only a few of the crystal's bonds and sites were distorted, so a trap elsewhere isn't ruled out.", "The values leave out spin–orbit coupling.", "The remaining notes are on the crystal's structure and ground state.", "The gap in r²SCAN+rVV10 is typically 20 to 30% too narrow, by our tests.", "With spin–orbit coupling a gap in r²SCAN+rVV10 is usually too narrow, so it needn't be nearer the real one than the gap without."], "values": {"trapping_energy_eV": 0.0}, "structure": {"cell": {"a": 6.047, "b": 6.06, "c": 7.409, "alpha": 65.96, "beta": 65.98, "gamma": 89.43}, "sites": [["Zn", "1a", 0, 0, 0], ["In", "1a", 0.2355, 0.7572, 0.4841], ["In", "1a", 0.4818, 0.5195, 0.9975], ["Te", "1a", 0.393, 0.3567, 0.7263], ["Te", "1a", 0.6425, 0.1416, 0.2621], ["Te", "1a", 0.8585, 0.9348, 0.7283], ["Se", "1a", 0.0877, 0.6283, 0.247]], "relaxed_in": "r²SCAN+rVV10", "starting_structure": "a calculated one from the Open Quantum Materials Database"}, "ground_state": {"method": "r²SCAN+rVV10", "program": "our DFT code", "energy_above_hull_meV_per_atom": 9, "magnetic_order": "none"}, "notes_on_the_results": {"notes": ["The supercell has 49 atoms, and its images lie 11.3 Å apart. In that cell, at one mean-value k-point, away from Γ, VASP relaxed six starting distortions with PBEsol, in which none bound the hole, and then the likeliest of them with r²SCAN+rVV10. In r²SCAN+rVV10, at that k-point, the undistorted cell's highest filled orbital is 75% on Te, 12% on Se and 8% on In, counting only what lies within spheres about the atoms.", "No self-trapped hole was found. From the likeliest starting structure it spread too far to count as localised in both functionals, even when the forces that it exerts on the atoms were artificially increased. So the trapping energy is given as 0. A large polaron, wider than the cell, isn't ruled out."]}, "run_times": {"this_property": ["Our DFT code, r²SCAN single point, 2 runs (7 atoms): 15 s (48 k-points) and 35 s (180 k-points) on 4 vCPUs (AMD EPYC).", "Our DFT code, r²SCAN single point with band energies (7 atoms, 48 k-points, bands at 196 k-points): 14 s on 16 vCPUs (AMD EPYC).", "Our DFT code, r²SCAN single point with band energies (7 atoms, 48 k-points, bands at 22 k-points): 16 s on 4 vCPUs (AMD EPYC).", "Our DFT code, r²SCAN DFPT Γ-point phonons, permittivity and Born charges with their ground state (7 atoms, 120 k-points, 448-point k-mesh for the density and further k-points of its own for the field's response): 4.7 min on 16 vCPUs (Intel Xeon).", "pydefect, finite-size charge corrections: 2 s on 4 vCPUs (Intel Xeon)."]}}